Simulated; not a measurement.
{"series": "Selective deposition: Cu(dmap)₂ [bis(1-dimethylamino-2-propoxo)copper] on a layer of each inhibitor on bare TiN(100)", "what_changes": "the inhibitor", "about": "These values are gathered from the members' own records, and the series may have further members that aren't given here. A pair of members is compared in the methods that have both. The methods disagree on it if two put it in opposite orders, each by more than any stated margin, and it's otherwise too close to tell if one is within that margin. Signs are counted likewise. A percentage is null where the mean size is within the margin. Agreement between methods doesn't show that they're right.", "quantities": [{"quantity": "the whole precursor's adsorption energy on the full layer, in eV", "methods_and_checks": ["Plane-wave PAW DFT on slabs in the DFT code. Learned potentials proposed the structures, r²SCAN+rVV10 converged them, and any other method is a single point on those. Energies have no zero-point terms. Each member has the fastest of its searched reactions, by transition-state theory at 250 °C and 10 Pa, so the sort can change along the series. A product can fall back until its by-product leaves, or until a further step uses it up, which is assumed to take a second. An H atom that splits off an arriving molecule on a metal is assumed not to return. The layer is one packing in a small periodic cell, on an ideal slab, and a missing molecule repeats in every cell. A real layer has a range of gaps, and boundaries and dirt, and can spread aside to make room. A co-reactant can also change it, as by hydrolysing a silane's remaining ligands. So these numbers don't say whether a real film grows. No barrier in a layer has been checked against a measurement. Forty cases on layers were searched again, from another seed and with twice the effort. In r²SCAN+rVV10, 76 bound states moved by 0.06 eV on average (5% of the binding), and three were lower by 0.2 to 0.9 eV. 126 reactions' tops moved by 0.15 eV (13% of their mean distance from the gas's level): 12 were lower by 0.2 to 1.3 eV, and 14 higher by 0.2 to 1.0. So the fastest rate at 250 °C moved over a hundredfold on 17 of 75 faces. Both searches share their potentials and their rules for sites, and can miss the same path. These are calculated steps on ideal slabs, and no forecast of whether or where a film grows, even where the methods agree. A rule that we built on such steps called 22 of 50 published cases of selective deposition rightly (44%), where always saying “no selectivity” gets 25."], "members": [{"member": "BuSH [butanethiol]", "r²SCAN+rVV10": -0.6, "rev-vdW-DF2": -0.51, "optB88-vdW": -0.83}]}, {"quantity": "the energy of the fastest reaction's top on the full layer, from the reactants, in eV", "methods_and_checks": ["Plane-wave PAW DFT on slabs in the DFT code. Learned potentials proposed the structures, r²SCAN+rVV10 converged them, and any other method is a single point on those. Energies have no zero-point terms. Each member has the fastest of its searched reactions, by transition-state theory at 250 °C and 10 Pa, so the sort can change along the series. A product can fall back until its by-product leaves, or until a further step uses it up, which is assumed to take a second. An H atom that splits off an arriving molecule on a metal is assumed not to return. The layer is one packing in a small periodic cell, on an ideal slab, and a missing molecule repeats in every cell. A real layer has a range of gaps, and boundaries and dirt, and can spread aside to make room. A co-reactant can also change it, as by hydrolysing a silane's remaining ligands. So these numbers don't say whether a real film grows. No barrier in a layer has been checked against a measurement. Forty cases on layers were searched again, from another seed and with twice the effort. In r²SCAN+rVV10, 76 bound states moved by 0.06 eV on average (5% of the binding), and three were lower by 0.2 to 0.9 eV. 126 reactions' tops moved by 0.15 eV (13% of their mean distance from the gas's level): 12 were lower by 0.2 to 1.3 eV, and 14 higher by 0.2 to 1.0. So the fastest rate at 250 °C moved over a hundredfold on 17 of 75 faces. Both searches share their potentials and their rules for sites, and can miss the same path. These are calculated steps on ideal slabs, and no forecast of whether or where a film grows, even where the methods agree. A rule that we built on such steps called 22 of 50 published cases of selective deposition rightly (44%), where always saying “no selectivity” gets 25."], "members": [{"member": "BuSH [butanethiol]", "note": "[C₄H₉S]* + Cu(dmap)₂ → dmap* + [C₄H₉S]Cu(dmap), where the inhibitor's group is in square brackets. Its top is a constrained structure, and no saddle.", "r²SCAN+rVV10": 6.02, "rev-vdW-DF2": 6.44, "optB88-vdW": 5.99}]}, {"quantity": "the whole precursor's adsorption energy on the layer with one molecule missing, in eV", "methods_and_checks": ["Plane-wave PAW DFT on slabs in the DFT code. Learned potentials proposed the structures, r²SCAN+rVV10 converged them, and any other method is a single point on those. Energies have no zero-point terms. Each member has the fastest of its searched reactions, by transition-state theory at 250 °C and 10 Pa, so the sort can change along the series. A product can fall back until its by-product leaves, or until a further step uses it up, which is assumed to take a second. An H atom that splits off an arriving molecule on a metal is assumed not to return. The layer is one packing in a small periodic cell, on an ideal slab, and a missing molecule repeats in every cell. A real layer has a range of gaps, and boundaries and dirt, and can spread aside to make room. A co-reactant can also change it, as by hydrolysing a silane's remaining ligands. So these numbers don't say whether a real film grows. No barrier in a layer has been checked against a measurement. Forty cases on layers were searched again, from another seed and with twice the effort. In r²SCAN+rVV10, 76 bound states moved by 0.06 eV on average (5% of the binding), and three were lower by 0.2 to 0.9 eV. 126 reactions' tops moved by 0.15 eV (13% of their mean distance from the gas's level): 12 were lower by 0.2 to 1.3 eV, and 14 higher by 0.2 to 1.0. So the fastest rate at 250 °C moved over a hundredfold on 17 of 75 faces. Both searches share their potentials and their rules for sites, and can miss the same path. These are calculated steps on ideal slabs, and no forecast of whether or where a film grows, even where the methods agree. A rule that we built on such steps called 22 of 50 published cases of selective deposition rightly (44%), where always saying “no selectivity” gets 25."], "members": [{"member": "BuSH [butanethiol]", "r²SCAN+rVV10": -0.62, "rev-vdW-DF2": -0.55, "optB88-vdW": -0.87}]}, {"quantity": "the energy of the fastest reaction's top on the layer with one molecule missing, from the reactants, in eV", "methods_and_checks": ["Plane-wave PAW DFT on slabs in the DFT code. Learned potentials proposed the structures, r²SCAN+rVV10 converged them, and any other method is a single point on those. Energies have no zero-point terms. Each member has the fastest of its searched reactions, by transition-state theory at 250 °C and 10 Pa, so the sort can change along the series. A product can fall back until its by-product leaves, or until a further step uses it up, which is assumed to take a second. An H atom that splits off an arriving molecule on a metal is assumed not to return. The layer is one packing in a small periodic cell, on an ideal slab, and a missing molecule repeats in every cell. A real layer has a range of gaps, and boundaries and dirt, and can spread aside to make room. A co-reactant can also change it, as by hydrolysing a silane's remaining ligands. So these numbers don't say whether a real film grows. No barrier in a layer has been checked against a measurement. Forty cases on layers were searched again, from another seed and with twice the effort. In r²SCAN+rVV10, 76 bound states moved by 0.06 eV on average (5% of the binding), and three were lower by 0.2 to 0.9 eV. 126 reactions' tops moved by 0.15 eV (13% of their mean distance from the gas's level): 12 were lower by 0.2 to 1.3 eV, and 14 higher by 0.2 to 1.0. So the fastest rate at 250 °C moved over a hundredfold on 17 of 75 faces. Both searches share their potentials and their rules for sites, and can miss the same path. These are calculated steps on ideal slabs, and no forecast of whether or where a film grows, even where the methods agree. A rule that we built on such steps called 22 of 50 published cases of selective deposition rightly (44%), where always saying “no selectivity” gets 25."], "members": [{"member": "BuSH [butanethiol]", "note": "[C₄H₉S]* + Cu(dmap)₂ → dmap* + [C₄H₉S]Cu(dmap), where the inhibitor's group is in square brackets. Its top is a constrained structure, and no saddle.", "r²SCAN+rVV10": 2.55, "rev-vdW-DF2": 2.8, "optB88-vdW": 2.33}]}]}